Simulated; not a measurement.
{"formula": "C11H18F3NO3", "space_group": "P2_1/m", "property": "orbital make-up of the electronic states", "method": {"name": "r²SCAN+rVV10, with Löwdin's projections of the states", "program": "our DFT code", "known_error": "In our tests on 61 crystals, our DFT code and VASP agreed within 0.05 eV on a centre and 1 point on a share nine times in ten, but another choice of orbitals often changes a share by 10 to 60% of itself, and typically moves a centre by 0.1 eV, or by 0.3 for an early metal's d and 0.7 for a metal's p."}, "notes": ["Our DFT code projects the states on free atoms' orbitals, made orthogonal by Löwdin's method, and our own script averages over energy, so counts and shares are approximate.", "A shell's centre is the mean energy of the middle 80% of its filled states, over all its element's atoms, and its marks are the means around their 10% and 90% points. Its count includes its share of the bonds, so a formally empty shell has one too.", "What a shell has below the lowest energy that is counted, as in the 2s bands of N, O and F, is left out, so its count can be short.", "Energies are from the valence-band top, and states are counted down to −12 eV. A shell may have gaps between its marks, so its centre is a mean and needn't be a level. Weight in a distant band can pull a mark far out, and the centre too.", "The shares of the highest filled and the lowest empty state are means over any states that are degenerate with them. Those within 0.3 eV can differ, since a flatter band nearby can outweigh that state.", "The rest of the states lies in shells that aren't named, such as most elements' outer s, or in no orbital, as between the atoms.", "The remaining notes are on the crystal's structure and ground state.", "In a crystal of molecules, the gap in r²SCAN+rVV10 was typically 35 to 45% narrower than by G₀W₀ in our tests."], "values": {"filled_shells": {"C 2p": {"electrons_per_atom": 2.6, "centre_eV": -4.58, "lower_mark_eV": -8.4, "upper_mark_eV": -2.4}, "H 1s": {"electrons_per_atom": 0.7, "centre_eV": -4.73, "lower_mark_eV": -9.3, "upper_mark_eV": -2.6}, "O 2p": {"electrons_per_atom": 4.7, "centre_eV": -2.93, "lower_mark_eV": -6.5, "upper_mark_eV": -0.4}, "N 2p": {"electrons_per_atom": 3.7, "centre_eV": -6.81, "lower_mark_eV": -9.4, "upper_mark_eV": -2.7}, "F 2p": {"electrons_per_atom": 5.1, "centre_eV": -5.76, "lower_mark_eV": -9.2, "upper_mark_eV": -4.0}}, "shares_within_0.3_eV_of_the_valence_band_top_percent": {"O 2p": 64, "C 2p": 30, "H 1s": 3, "the rest": 3}, "shares_within_0.3_eV_of_the_conduction_band_bottom_percent": {"C 2p": 58, "O 2p": 28, "H 1s": 7, "the rest": 7}, "shares_of_the_highest_filled_state_percent": {"O 2p": 62, "C 2p": 32, "H 1s": 2, "N 2p": 1, "the rest": 3}, "shares_of_the_lowest_empty_state_percent": {"C 2p": 57, "O 2p": 28, "H 1s": 8, "the rest": 7}}, "structure": {"cell": {"a": 6.513, "b": 8.979, "c": 10.931, "beta": 100.55}, "sites": [["C", "2e", 0.0917, 0.25, 0.0671], ["C", "2e", 0.582, 0.25, 0.5798], ["C", "2e", 0.9187, 0.25, 0.948], ["C", "4f", 0.1856, 0.0733, 0.6204], ["C", "4f", 0.3829, 0.1038, 0.7159], ["C", "4f", 0.4081, 0.5154, 0.8165], ["C", "4f", 0.4226, 0.6099, 0.3452], ["H", "2e", 0.2332, 0.25, 0.8203], ["H", "2e", 0.4977, 0.25, 0.8571], ["H", "4f", 0.0462, 0.0929, 0.6603], ["H", "4f", 0.1756, 0.1392, 0.5358], ["H", "4f", 0.1891, 0.5437, 0.5939], ["H", "4f", 0.2691, 0.5224, 0.8587], ["H", "4f", 0.2837, 0.612, 0.2715], ["H", "4f", 0.43, 0.623, 0.7747], ["H", "4f", 0.4191, 0.5108, 0.4022], ["H", "4f", 0.4567, 0.5073, 0.1111], ["O", "2e", 0.5882, 0.25, 0.469], ["O", "2e", 0.7374, 0.25, 0.9686], ["O", "2e", 0.9817, 0.25, 0.8466], ["N", "2e", 0.3707, 0.25, 0.7834], ["F", "2e", 0.2849, 0.25, 0.04], ["F", "4f", 0.0774, 0.1291, 0.1382]], "relaxed_in": "r²SCAN+rVV10", "starting_structure": "a measured one from the Crystallography Open Database"}, "ground_state": {"method": "r²SCAN+rVV10", "program": "our DFT code", "energy_above_hull_meV_per_atom": 179, "magnetic_order": "none"}, "notes_on_the_results": {"notes": ["The remaining notes are on the crystal's structure and ground state.", "Its volume ends 6% smaller than in the measured structure from which it began. The calculation leaves out thermal and zero-point expansion."]}, "run_times": {"this_property": ["Our DFT code, r²SCAN+rVV10 single point with density of states (72 atoms, 36 k-points, 378-point k-mesh for the density of states): 3.5 min on 16 vCPUs (Intel Xeon)."]}}